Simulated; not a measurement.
{"material": "amorphous As₁₆Ge₁₄Se₇₀", "nominal_atomic_percent": {"As": 16.0, "Ge": 14.0, "Se": 70.0}, "how_its_cells_were_made": "A learned potential (a NEP) cooled 6 melts of about 100 atoms (starting temperature 1200 K) at 0.7 K/ps, under 0.3 GPa, and another, PET-MAD, annealed them. VASP, in r²SCAN+rVV10 without spin, then relaxed each glass's atoms and volume at 0 K. The melts were cooled under a load, which was chosen to bring six trial glasses near their measured densities. So fast a quench leaves more disorder than a real glass has, and the composition may really crystallise or unmix.", "cells": 6, "density": {"method": "The volume that VASP's r²SCAN+rVV10 gave after the learned potential's quench.", "known_error": "It was about 4% under the measured density in 32 chalcogenide glasses and films.", "g_per_cm3": 4.28}, "thermal_conductivity": {"method": "Calculated by the harmonic theory of Allen and Feldman, in r²SCAN+rVV10 without spin, by our plane-wave PAW DFT code. That relaxed each cell's atoms again at its volume, to 0.003 eV/Å, and found its force constants by perturbation theory, at 300 eV and Γ. They were interpolated to 4×4×4 wavevectors, with the long-ranged forces of the Born charges. Those forces are left out in cells 1 and 2, where the filled and empty levels at that k-point, which may be a defect's, lie within 0.5 eV, and the levels there are smeared by 0.05 eV. A mode's diffusivity sums its couplings to the others by the heat flux, and we gave that sum's delta function a Gaussian's standard deviation of 0.37 to 0.39 meV, which is four spacings of the lower half of the modes. The modes have Bose–Einstein statistics, and the structure is frozen at every temperature. Anharmonicity, the long free paths of sound waves, any electrons' heat and a film's interfaces are left out.", "known_error": "It usually reads low, and it failed its check on changes. For about 35 chalcogenide glasses and films at room temperature, it gave a median of about 0.75 of the measured value, and 0.6 to 1.15 for eight in ten. Most bulk selenides read about 0.7, as did Ge₂Sb₂Te₅, the best-measured film, while one laboratory's films and two Te-rich glasses mostly read high. It followed the changes among bulk Ge–Ga–Se glasses, but among like tellurides it did worse than assuming none. Other temperatures are unchecked, and many such glasses soften or crystallise below 600 K.", "numerical_tests": "In tests on about ten chalcogenide cells, another k-point moved the value at 300 K by up to 4%, and the recommended 500 eV by about 1% at most. Leaving out the Born charges' forces lowered it by 2 to 6%. VASP's force constants, with our own sum, gave 7% more in one cell. Twice the atoms moved GeSe₂'s by −1 ± 3%.", "cautions": ["Some of these results are doubtful; see the notes after them."], "at_300_k_w_per_m_k": 0.143, "its_standard_error_over_the_cells": 0.004, "by_cell_at_300_k_w_per_m_k": {"1": 0.151, "2": 0.127, "3": 0.136, "4": 0.146, "5": 0.144, "6": 0.151}, "thermal_diffusivity_at_300_k_mm2_per_s": 0.109, "by_temperature_w_per_m_k": {"100 K": 0.129, "150 K": 0.136, "200 K": 0.14, "250 K": 0.142, "300 K": 0.143, "400 K": 0.144, "500 K": 0.144, "600 K": 0.144}, "notes_on_the_results": {"cautions": ["In cells 3 and 6, some interpolated modes away from Γ are imaginary, and are left out."]}}, "minimum_thermal_conductivity": {"method": "Cahill and Pohl's formula, for comparison, with the speeds of sound from Voigt's averages of VASP's r²SCAN+rVV10 elastic constants. For those a learned potential proposed how the ions follow a strain.", "known_error": "It reads high. For about 35 chalcogenides, the value at 300 K was a median 1.3 times the measured one, and 1.1 to 2.1 for eight in ten. Such cells' Young's moduli average about 14% under the measured ones, so the speeds are probably a little low.", "longitudinal_and_transverse_speeds_km_per_s": [2.1, 1.1], "at_300_k_w_per_m_k": 0.24, "at_high_temperature_w_per_m_k": 0.25}, "thermodynamics": {"method": "Our harmonic sums over the same r²SCAN+rVV10 modes of our DFT code, at constant volume.", "known_error": "They weren't checked against measurements. They leave out anharmonicity, expansion, the glass transition and the configurational entropy.", "heat_capacity_j_per_g_k": {"100 K": 0.221, "150 K": 0.265, "200 K": 0.286, "250 K": 0.298, "300 K": 0.305, "400 K": 0.312, "500 K": 0.316, "600 K": 0.317}, "vibrational_entropy_at_300_k_j_per_k_and_mole_of_atoms": 41.5, "zero_point_energy_mev_per_atom": 27.0}, "vibrations": {"method": "Our sums over the same harmonic r²SCAN+rVV10 modes and Allen–Feldman diffusivities of our DFT code, with the cells pooled. A participation ratio is 1 where all atoms share a mode's energy equally.", "known_error": "They weren't checked against measurements. In four cells of various glasses, VASP's wavenumbers agreed within about 5 cm⁻¹ (root mean square). So small a cell describes the lowest band poorly, and overstates a localised mode's participation ratio.", "columns": ["per cent of the modes", "their mean diffusivity in mm²/s", "per cent of the conductivity at 300 K", "their mean participation ratio at Γ", "per cent of the infrared intensity at Γ, by the Born charges of cells 3, 4, 5 and 6"], "by_wavenumber_per_cm": {"0 to 20": [3.3, 0.414, 13.4, 0.42, 0.3], "20 to 40": [9.0, 0.27, 23.6, 0.48, 0.8], "40 to 60": [10.4, 0.201, 20.1, 0.46, 1.5], "60 to 80": [10.7, 0.144, 14.7, 0.44, 2.6], "80 to 100": [10.1, 0.111, 10.7, 0.42, 2.6], "100 to 120": [8.2, 0.081, 6.3, 0.37, 3.8], "120 to 140": [5.4, 0.047, 2.4, 0.27, 2.1], "140 to 160": [2.6, 0.017, 0.4, 0.13, 2.4], "160 to 180": [0.3, 0.005, 0.0, 0.05, 1.7], "180 to 200": [3.7, 0.014, 0.5, 0.11, 3.8], "200 to 220": [4.7, 0.022, 0.9, 0.11, 15.6], "220 to 240": [6.7, 0.03, 1.8, 0.15, 19.1], "240 to 260": [7.6, 0.027, 1.8, 0.17, 17.0], "260 to 280": [8.5, 0.029, 2.1, 0.17, 11.5], "280 to 300": [5.6, 0.021, 1.0, 0.12, 8.1], "300 to 320": [2.9, 0.017, 0.4, 0.09, 7.0], "320 to 340": [0.1, 0.002, 0.0, 0.04, 0.0]}}, "dielectric_response": {"method": "Perturbation theory in r²SCAN+rVV10 by our DFT code, on one shifted k-point, with the ions' part from the harmonic modes at Γ. One soft mode can dominate that part in a cell, so these are medians over cells 3, 4, 5 and 6.", "known_error": "These weren't checked against measurements, and defect levels in a quenched cell's gap can inflate them. In 99 chalcogenide cells the electronic constant was a median 6% above that of a method in VASP, and the static one 9%. In cell 4, the program warned that the k-points may be too few for this response.", "electronic_dielectric_constant": 7.22, "static_dielectric_constant": 11.3, "mean_born_charges_e": {"As": 1.83, "Ge": 2.47, "Se": -0.91}}, "run_times": ["r²SCAN+rVV10 relaxation, perturbation theory and Allen–Feldman sums in our DFT code, 2 runs (100 atoms): 1,032 to 1,133 s each on 16 vCPUs (AMD EPYC).", "r²SCAN+rVV10 relaxation, perturbation theory with a field and Allen–Feldman sums in our DFT code, 4 runs (100 atoms): 1,039 to 1,212 s each on 16 vCPUs (AMD EPYC)."]}